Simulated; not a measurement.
{"formula": "Ni2Rh6Zn", "space_group": "C2/c", "property": "magnetic ground state among collinear orders", "method": {"name": "r²SCAN", "program": "dft", "known_error": "On metals of V to Ni other than oxides and halides in our tests, it told rightly whether a magnet has a net moment or is an antiferromagnet in 82 of 96, made strong magnets' net moments 14% too large on average, and gave moments to 13 of 22 that have no magnetic order. Its competing phases and elements may have used any of our builds. Put on one zero, their energies agreed within 0.13 meV per atom in nine of ten, but about one magnetic run in fifty ended in another state."}, "notes": ["The moments are spins alone, and a site's is that within a sphere whose radius is about 0.4 of its atom's shortest bond.", "A label such as Rh1 counts that element's sites, in the structure's order.", "Moments that are too large can reverse the polarisation's sign, as they do in iron.", "In our tests r²SCAN made most magnetic metals' net moments too large, a few by over half. A weak moment can be several times too large, and even a large one may not be real."], "caution": "Some of these results are doubtful; see the notes after them.", "structure": {"cell": {"a": 11.746, "b": 4.619, "c": 9.001, "beta": 104.37}, "sites": [["Ni", "8f", 0.224, 0.0848, 0.3046], ["Rh", "8f", 0.0577, 0.4154, 0.1401], ["Rh", "8f", 0.1139, 0.0888, 0.5277], ["Rh", "8f", 0.1691, 0.4144, 0.9157], ["Zn", "4e", 0, 0.9188, 0.25]], "relaxed_in": "r²SCAN", "starting_structure": "a calculated one from the Alexandria database"}, "values": {"magnetic_order": "ferromagnetic", "kind_of_order_is_decided_in_this_method": true, "net_moment_μB_per_formula_unit": 4.58, "magnetisation_T": 0.45, "site_moments_μB": {"Ni": 0.95, "Rh1": 0.42, "Rh2": 0.55, "Rh3": 0.49}, "spin_polarisation_at_fermi_level_percent": -5, "list_of_orders": [{"order": "parallel spins", "energy_meV_per_magnetic_atom": 0}, {"order": "spins opposed in none of the Ni–Rh3 pairs at 2.60 Å, none of the Rh3–Rh3 pairs at 2.61 Å, none of the Ni–Rh2 pairs at 2.64 Å, none of the Ni–Ni pairs at 2.64 Å and half of the Rh1–Rh2 pairs at 2.66 Å (0.3 μB on Rh)", "energy_meV_per_magnetic_atom": 5.4}, {"order": "spins opposed in none of the Ni–Rh3 pairs at 2.60 Å, none of the Rh3–Rh3 pairs at 2.61 Å, 1/4 of the Ni–Rh2 pairs at 2.64 Å, none of the Ni–Ni pairs at 2.64 Å and none of the Rh1–Rh2 pairs at 2.66 Å (0.3 μB on only 2/3 of the Rh)", "energy_meV_per_magnetic_atom": 13.0}, {"order": "spins opposed in all of the Ni–Rh3 pairs at 2.60 Å, none of the Rh3–Rh3 pairs at 2.61 Å and all of the Ni–Ni pairs at 2.64 Å (0.7 μB on Ni and 0.2 μB on only 1/3 of the Rh)", "energy_meV_per_magnetic_atom": 20}]}, "ground_state": {"method": "r²SCAN", "program": "dft", "energy_above_hull_meV_per_atom": 60}, "notes_on_the_results": {"notes": ["By their coarse meshes of k-points, the list's energies can be several meV off.", "The polarisation is averaged over about 0.1 eV, and is negative since it favours the minority spin.", "This is the lowest state found from 49 collinear starts. The list's distances and energies, per magnetic atom, are from rougher runs with fewer k-points, on the structure relaxed from parallel spins. With the two compared states relaxed and with the full k-points, the best other state lies 5.2 meV per magnetic atom higher. The list leaves out further states, from +15.8 up. The atoms that count as magnetic here are all of the Ni and 2/3 of the Rh."]}}